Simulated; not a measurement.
{"formula": "C11H10O2", "space_group": "P2_1", "property": "effective masses", "method": {"name": "r²SCAN+rVV10 without spin–orbit coupling or phonons, as the bare bands' conductivity masses, averaged over each edge's carriers at 300 K", "program": "The DFT code and BoltzTraP2 26.3.1"}, "notes": ["A carrier's mass is the harmonic mean over directions.", "The distance to the next band is the least at one k-point, among the states within 0.1 eV of the edge.", "Values are capped at 50 mₑ. A heavier mass is only rough, and the interpolation's noise can make it far too light.", "Coordinates of k are in the reciprocal axes of the conventional cell.", "The remaining notes are on the crystal's structure and ground state.", "In a crystal of molecules, the gap in r²SCAN+rVV10 was typically 35 to 45% narrower than by G₀W₀ in our tests."], "caution": "Some of these results are doubtful; see the notes after them.", "structure": {"cell": {"a": 8.434, "b": 4.748, "c": 10.201, "beta": 97}, "sites": [["C", "2a", 0.0499, 0, 0.2301], ["C", "2a", 0.0731, 0.8367, 0.1228], ["C", "2a", 0.1501, 0.3645, 0.3941], ["C", "2a", 0.1689, 0.1953, 0.2833], ["C", "2a", 0.1996, 0.2833, 0.7523], ["C", "2a", 0.2146, 0.8628, 0.0633], ["C", "2a", 0.2668, 0.5532, 0.4417], ["C", "2a", 0.3127, 0.2181, 0.2233], ["C", "2a", 0.3317, 0.0477, 0.1123], ["C", "2a", 0.4088, 0.5745, 0.383], ["C", "2a", 0.432, 0.408, 0.2769], ["H", "2a", 0.0156, 0.1863, 0.9181], ["H", "2a", 0.0421, 0.3455, 0.4412], ["H", "2a", 0.1501, 0.0703, 0.7399], ["H", "2a", 0.2302, 0.7337, 0.978], ["H", "2a", 0.245, 0.3168, 0.8561], ["H", "2a", 0.2498, 0.6855, 0.5256], ["H", "2a", 0.2962, 0.3102, 0.6919], ["H", "2a", 0.4578, 0.9203, 0.7674], ["H", "2a", 0.5003, 0.7212, 0.4236], ["H", "2a", 0.4907, 0.9009, 0.009], ["O", "2a", 0.0832, 0.4888, 0.7068], ["O", "2a", 0.4721, 0.0755, 0.0571]], "relaxed_in": "r²SCAN+rVV10", "starting_structure": "a measured one from the Crystallography Open Database"}, "values": {"electron_mass_mₑ": 2.6, "electron_masses_by_direction_mₑ": {"along [101]": 1.2, "along b": 3.2, "at 10° from [10−1]": "over 50"}, "electron_density_of_states_mass_mₑ": 4.5, "effective_density_of_conduction_states_at_300_K_per_cm3": 2.4e+20, "conduction_bottom_at": "zone-boundary point k = (0.5, 0, −0.5)", "distance_to_the_next_conduction_band_eV": 0.15, "hole_mass_mₑ": 6.4, "hole_masses_by_direction_mₑ": {"along b": 3.1, "at 2° from a": 8.2, "at 2° from the normal to the ab plane": 32}, "hole_density_of_states_mass_mₑ": 8.1, "effective_density_of_valence_states_at_300_K_per_cm3": 5.8e+20, "valence_top_at": "near k = (0, 0.45, 0)", "distance_to_the_next_valence_band_eV": 0.0}, "ground_state": {"method": "r²SCAN+rVV10", "program": "dft", "energy_above_hull_meV_per_atom": 188, "magnetic_order": "none"}, "notes_on_the_results": {"notes": ["Electrons, whose edge lies at the zone-boundary point k = (0.5, 0, −0.5): 1.21 mₑ along [101], 3.25 along b and 69 at 10° from [10−1], with a harmonic mean of 2.61. Their density-of-states mass, with all bands and valleys, is 4.48 mₑ. At the edge's own wavevector, the next band lies 0.34 eV higher. Among the states within 0.1 eV of the edge, that vertical distance falls to about 0.15 eV.", "The remaining notes are on the crystal's structure and ground state.", "Its volume ends 7% smaller than in the measured structure from which it began. The calculation leaves out thermal and zero-point expansion."], "on_the_method": {"known_error": "We have no test on crystals of molecules or on bands as narrow as its holes', whose masses depend strongly on the functional, and whose real carriers often hop as small polarons."}}, "run_times": {"this_property": ["r²SCAN+rVV10 single point with band energies, 6 runs (46 atoms, 24 k-points): from 5 s (bands at 2 k-points) to 50 s (bands at 320 k-points) on 16 vCPUs (AMD EPYC), summing to 3.2 min.", "BoltzTraP2, band interpolation and Boltzmann transport (46 atoms, 5 bands, 560 irreducible k-points): 3 s on 4 vCPUs (Intel Xeon).", "Together these used 52 vCPU-minutes."]}}